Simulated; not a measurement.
{"formula": "LaPd2Sb2", "space_group": "P4/nmm", "property": "phonon-limited electrical resistivity", "method": {"name": "An attempt at harmonic phonons and their coupling to the electrons by linear response in r²SCAN, without spin–orbit coupling", "program": "dft", "known_error": "In our tests, several metals that have been made had an imaginary phonon in PBEsol, and of the 48 that didn't, three had one in r²SCAN."}, "caution": "The crystal's structure or ground state is in some doubt; see the notes after the results.", "structure": {"origin_choice": 2, "cell": {"a": 4.684, "c": 10.472}, "sites": [["La", "2c", 0.25, 0.25, 0.2415], ["Pd", "2a", 0.75, 0.25, 0], ["Pd", "2c", 0.25, 0.25, 0.624], ["Sb", "2b", 0.75, 0.25, 0.5], ["Sb", "2c", 0.25, 0.25, 0.8728]], "relaxed_in": "r²SCAN", "starting_structure": "a calculated one from the Materials Project"}, "values": {"resistivity_300K_microohm_cm": null}, "ground_state": {"method": "r²SCAN", "program": "dft", "energy_above_hull_meV_per_atom": 0, "magnetic_order": "none"}, "notes_on_the_results": {"notes": ["No value is given. In r²SCAN it has an imaginary harmonic phonon, of 3.1i meV at Γ. The crystal may distort, or be held by its atoms' own motion, or the functional may be wrong. A mode this small can also come from too few k-points. Over the two modes of that frequency, Pd has 61% of the atoms' mean square displacement and Sb 36%. That displacement is 100% in the plane of a and b. Of the mean square motion between Pd and its nearest neighbours (Sb), 1% is along the bonds and the rest across them.", "The remaining notes are on the crystal's structure and ground state.", "Learned potentials relaxed some other structures of this formula and put them higher, and DFT didn't calculate them, so one may still be lower."]}, "run_times": {"this_property": ["r²SCAN single point, 2 runs (10 atoms): 7 s (75 k-points) and 18 s (384 k-points) on 4 vCPUs (AMD EPYC).", "r²SCAN relaxation (10 atoms, 192 k-points, 2 steps): 7 s on 16 vCPUs (AMD EPYC).", "r²SCAN DFPT electron–phonon coupling with its ground state, Boltzmann resistivity and Eliashberg equations, stopped early after an imaginary phonon (10 atoms, 216 k-points, 8-point q-mesh): 5.1 min on 60 vCPUs (Intel Xeon).", "Together these used 5.2 vCPU-hours."]}}